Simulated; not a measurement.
{"formula": "Ta4Ni2C", "space_group": "Fd-3m", "property": "relaxed structure and formation energy", "method": {"name": "r²SCAN", "program": "dft", "known_error": "On alloys and other crystals with few anions or none in our tests, it missed measured formation enthalpies by 0.05 eV per atom and volumes by 1.5% on average. Its competing phases and elements may have used one too. Put on one zero, their energies agreed within 0.13 meV per atom in nine of ten, but about one magnetic run in fifty ended in another state."}, "notes": ["A learned potential took the relaxation's first steps, and DFT finished it. No distortion of lower symmetry was looked for, except any that an order of spins or orbitals brings, so the crystal may be unstable against one.", "The values with spin–orbit coupling rest on a further run, with no atom moved. All the others leave it out.", "The hull is built from a list of measured and predicted phases of these elements, in the same method. Most of those were relaxed by a learned potential and then loosely by DFT, which in a few left the potential's cell as it was.", "In our tests the cohesive energies of 22 transition metals missed by 0.4 eV per atom on average, and a compound carries its elements' errors in proportion.", "The states at the Fermi level are averaged over about 0.1 eV.", "A label such as Ta1 counts that element's sites, in the structure's order.", "The formation energy is relative to bcc Ta, ferromagnetic fcc Ni and graphite.", "Our list of phases has no other structure of this formula, so none was compared."], "values": {"formation_energy_eV_per_atom": -0.468, "energy_above_hull_meV_per_atom": 0, "cohesive_energy_eV_per_atom": 7.43, "band_gap_eV": 0.0, "states_at_fermi_level_per_eV_per_atom": 0.88, "unenhanced_sommerfeld_coefficient_mJ_per_K2_per_mol_of_atoms": 2.08, "density_g_per_cm3": 14.47, "volume_Å3_per_atom": 13.99, "magnetic_order": "none", "formation_energy_with_spin_orbit_eV_per_atom": -0.476, "band_gap_with_spin_orbit_eV": 0.0, "states_at_fermi_level_with_spin_orbit_per_eV_per_atom": 0.91, "dimensions_of_bonding": 3, "is_polar": false, "nearest_neighbours_Å": {"Ta–C": 2.16, "Ta–Ni": 2.49}, "neighbours": {"Ta1": "6 Ni at 2.49 Å and 6 Ta at 3.03 Å [icosahedron]", "Ta2": "2 C at 2.16 Å (144° apart), 4 Ni (2 at 2.80 and 2 at 3.05 Å) and 10 Ta (4 at 3.01, 2 at 3.03 and 4 at 3.10 Å)", "Ni": "9 Ta (3 at 2.49, 3 at 2.80 and 3 at 3.05 Å) and 3 Ni at 2.63 Å", "C": "6 Ta at 2.16 Å [CTa₆ octahedron]"}, "lowest_mixture_of_other_formulas": [{"formula": "Ta2C", "space_group": "P-3m1", "share_of_atoms": 0.429, "formation_energy_eV_per_atom": -0.698, "structure_is_from": "the Materials Project"}, {"formula": "Ta2Ni", "space_group": "I4/mcm", "share_of_atoms": 0.343, "formation_energy_eV_per_atom": -0.253, "structure_is_from": "the Materials Project"}, {"formula": "TaNi3", "space_group": "I4/mmm", "share_of_atoms": 0.229, "formation_energy_eV_per_atom": -0.341, "structure_is_from": "the Materials Project"}], "energy_above_that_mixture_meV_per_atom": -4}, "structure": {"origin_choice": 2, "cell": {"a": 11.615}, "sites": [["Ta", "16c", 0, 0, 0], ["Ta", "48f", 0.4418, 0.125, 0.125], ["Ni", "32e", 0.2051, 0.2051, 0.2051], ["C", "16d", 0.5, 0.5, 0.5]], "relaxed_in": "r²SCAN", "before_relaxation": {"source": "a calculated one from the Materials Project", "space_group": "Fd-3m", "origin_choice": 2, "cell": {"a": 11.624}, "sites": [["Ta", "16c", 0, 0, 0], ["Ta", "48f", 0.442, 0.125, 0.125], ["Ni", "32e", 0.2052, 0.2052, 0.2052], ["C", "16d", 0.5, 0.5, 0.5]]}}, "notes_on_the_results": {"notes": ["The relaxed crystal is itself among the listed phases, one from the Materials Project, and the Materials Project or the COD lists a sample in its space group.", "No lower state came from starting with parallel or opposed spins."]}, "run_times": {"relaxation_and_ground_state": ["The learned potential PET-OMat, first guess at the structure, which DFT may not use (28 atoms): 7 s on 4 vCPUs (Intel Xeon).", "r²SCAN single point, 16 runs: from 9 s (28 atoms, 108 k-points, light settings) to 2.5 min (28 atoms, 5×5×5 k-mesh, spin-polarised, light settings) on 4 vCPUs, summing to 14 min.", "r²SCAN single point, 3 runs (spin-polarised, light settings): from 37 s (28 atoms, 5×5×5 k-mesh) to 68 s (56 atoms, 54 k-points) on 16 vCPUs (AMD EPYC), summing to 2.7 min.", "r²SCAN single point, 2 runs (spin-polarised, light settings): 5 s (56 atoms, 64 k-points) and 5 s (28 atoms, 5×5×5 k-mesh) on one H100 GPU.", "r²SCAN relaxation (28 atoms, 5×5×5 k-mesh, 5 steps): 53 s on 4 vCPUs (Intel Xeon Platinum 8375C).", "r²SCAN single point with band energies (28 atoms, 5×5×5 k-mesh, bands at 29 k-points): 36 s on 4 vCPUs (Intel Xeon 6975P-C).", "r²SCAN single point with density of states (28 atoms, 4×4×4 k-mesh, 8×8×8 k-mesh for the density of states): 26 s on 4 vCPUs (Intel Xeon 6975P-C).", "r²SCAN+SOC single point with density of states (28 atoms, 4×4×4 k-mesh, 8×8×8 k-mesh for the density of states): 45 s on 16 vCPUs (AMD EPYC).", "Together these used 2.0 vCPU-hours and 10 s of an H100."]}}